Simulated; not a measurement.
{"material": "amorphous SiO₂/largely crystalline HfO₂ with an oxide layer of 50% Ba and 50% In, at 3.6×10¹⁴ cations/cm²", "family": "thinner and thicker dipole layers between amorphous silica and largely crystalline hafnia", "design": {"dopant": "Ba", "codopant": "In", "share": 50, "cations": 4}, "added_cations_1e14_per_cm2": {"Ba": 1.81, "In": 1.81}, "method": "Learned potentials made this structure. NEP89 quenched the two films, and PET-MAD relaxed them, and then, with every mass set to 25 u, melted the middle of the stack at 5000 K, held it at 3200 K for 4.5 ps, cooled it to 1400 K in 9 ps and then to 100 K, and relaxed it. r²SCAN at 500 eV (PAW, Γ point, dipole correction) then relaxed it for up to 12 steps, towards 0.12 eV/Å. Atoms tagged 0 stayed where the potentials put them, and those tagged 2 moved as one body. The undoped stacks' and crystalline oxides' values were calculated beforehand in the DFT code, with the same PAW files. A threshold shift is the vacuum step of a blank, which is the same stack with a layer of HfO₂, less this stack's. The blank's layer has as many cations as this one. What HSE06 adds to the blank is taken from a blank with eight. No cell was tested for whether bonds still join the silica to the hafnia.", "check_against_measurements": "At this dose the method failed its check. With La, Al and Y, mean shifts from the blank were 0.165 V off, where predicting no shift gives 0.166, though the three came out in the measured order. From the stack with no layer, which wasn't the check's zero, they were 0.05 V off. The measured values were interpolated or scaled from other doses, and the other elements and quantities are unchecked at this one. No measured shift was compared for Ba. No measured shift was compared for In.", "limits": "There is no silicon channel, gate metal or fixed charge, and the layer was put at the interface by hand. The potentials have no explicit long-range electrostatics. PET-MAD's energies favour large dipoles more than r²SCAN's do, so it probably exaggerates differences between layers. The slab's free faces can set its gap. The melt's height is fixed by an assumed volume for each oxide, which the added thickness mostly repeats.", "note": "This is one small glass. Its step scatters from glass to glass by 0.6 to 1.2 V, depending on the layer, so only the mean of many is a prediction. A state's shares are as the DFT code divides it among the atoms, and another division would give other shares.", "zero_of_the_shifts": "The blank only adds HfO₂ to HfO₂, which should shift nothing, yet its vacuum step lies 0.21 ± 0.05 V from that of the stack with no layer, for an unknown cause. So the zero of these shifts is unsure by about that much, and those from the blank were mostly more negative than the measured ones.", "threshold_shift_of_all_cells_V": {"mean": -0.468, "standard_error": 0.082, "cells": 128, "mean_from_the_stack_with_no_layer": -0.255}, "r2SCAN": {"vacuum_step_hafnia_less_silica_eV": -1.243, "slab_gap_eV": 4.054, "highest_filled_state_shares": {"O": 0.95, "Si": 0.0, "Hf": 0.03, "Ba": 0.01, "In": 0.01}, "lowest_empty_state_shares": {"O": 0.4, "Si": 0.0, "Hf": 0.6, "Ba": 0.0, "In": 0.0}, "threshold_shift_V": -0.328, "largest_force_left_eV_per_angstrom": 0.091, "dopants": {"Ba": {"effective_coordination_number": 6.09, "oxygen_bond_angstrom": 2.794, "share_of_its_oxygens_on_Si": 0.46, "share_of_its_oxygens_on_Hf": 0.69}, "In": {"effective_coordination_number": 4.88, "oxygen_bond_angstrom": 2.121, "share_of_its_oxygens_on_Si": 0.2, "share_of_its_oxygens_on_Hf": 0.8}}, "Si_O_Si_bridges": 45, "oxygens_on_one_Si": 6, "O_O_bonds": 0}, "structure_from_the_learned_potentials": {"cell_angstrom": [10.5, 10.5, 28.0], "elements": "O O O O O Si Si O O O O O O O Si O O Si O O O Si Si Si Si O O Si O O O Si O Si O O O O O O O Si O O O Si O Si O O Si Si O O Si O Si O O Si Si O O O Si O Si O O Si O Si Hf Hf Hf Hf Hf O O O O Hf O O Hf O Hf Hf Hf O O O O Hf O Hf O O O O O O O O O O O O O O O Hf Hf O Hf O Hf O O O Hf O Hf O O O O Hf O Hf O Hf Hf Hf O O O O O O O O O Hf O Ba O Ba O O In In O", "tags": "111011110011111000011110100010110000011011011000010000010010110001100001212121212122212122111222111222212211211212212212111122111111212212212211111111111", "positions_angstrom": [[2.498, 7.498, 13.326], [2.405, 7.732, 10.611], [2.46, 4.439, 9.883], [6.349, 4.383, 5.778], [7.056, 9.006, 9.301], [3.032, 6.92, 11.904], [2.927, 3.946, 11.351], [4.653, 7.036, 11.646], [3.03, 7.819, 6.13], [0.044, 4.913, 8.508], [10.322, 0.306, 9.971], [9.261, 4.426, 12.464], [8.487, 10.001, 11.635], [6.559, 5.242, 11.547], [1.574, 6.691, 14.464], [4.617, 9.996, 6.299], [5.6, 1.878, 5.784], [1.66, 4.864, 8.565], [2.139, 3.711, 7.532], [4.513, 3.669, 11.745], [7.277, 7.734, 11.545], [6.081, 3.73, 11.334], [2.474, 8.931, 9.482], [7.954, 4.515, 6.042], [6.118, 6.693, 11.038], [3.749, 8.804, 8.479], [10.024, 2.492, 7.464], [2.183, 3.877, 5.912], [6.28, 3.112, 9.871], [4.959, 3.397, 7.858], [0.501, 10.346, 12.603], [8.802, 3.191, 11.581], [3.728, 3.622, 5.482], [8.817, 10.15, 6.178], [9.662, 0.844, 5.447], [1.021, 2.878, 5.316], [1.15, 9.013, 8.477], [3.813, 0.609, 12.391], [6.215, 6.607, 9.407], [2.187, 6.271, 7.97], [2.377, 5.437, 15.153], [3.178, 1.117, 11.015], [5.723, 0.973, 8.257], [9.461, 8.389, 9.886], [2.505, 10.355, 10.259], [6.803, 7.678, 8.329], [1.872, 5.429, 5.503], [10.202, 9.527, 8.961], [5.679, 7.827, 7.16], [2.224, 2.45, 11.546], [5.149, 3.364, 6.23], [10.038, 2.383, 5.836], [9.385, 9.998, 7.68], [8.171, 4.303, 7.658], [5.798, 0.552, 6.675], [3.998, 1.866, 9.86], [9.48, 3.697, 8.406], [8.848, 3.365, 5.296], [9.598, 1.869, 12.01], [4.233, 8.568, 6.965], [8.047, 8.811, 10.6], [9.05, 3.331, 9.949], [7.244, 10.468, 6.295], [8.555, 5.945, 5.526], [9.135, 7.288, 6.245], [2.606, 5.336, 12.128], [5.24, 2.309, 8.972], [8.223, 7.359, 7.604], [0.26, 7.228, 6.423], [1.817, 6.752, 6.458], [8.934, 8.699, 5.444], [9.92, 0.378, 11.547], [1.064, 1.388, 22.268], [2.629, 6.472, 17.115], [3.659, 3.138, 21.183], [10.255, 8.403, 18.578], [8.907, 6.638, 21.16], [6.809, 1.719, 17.532], [2.542, 4.886, 20.887], [8.088, 6.391, 15.134], [7.787, 4.889, 20.875], [2.002, 3.476, 15.894], [5.03, 3.142, 22.656], [7.472, 10.132, 22.693], [6.324, 1.386, 22.279], [1.103, 6.901, 18.492], [3.66, 6.64, 21.18], [0.034, 5.062, 18.583], [8.905, 10.138, 21.159], [2.216, 3.135, 22.704], [4.142, 5.102, 16.875], [9.496, 5.06, 16.884], [3.547, 8.405, 17.102], [6.324, 4.888, 22.276], [10.274, 3.137, 22.635], [1.068, 4.885, 22.27], [4.265, 0.91, 16.735], [9.364, 1.228, 16.961], [7.402, 10.219, 15.36], [5.069, 1.394, 20.697], [5.069, 8.388, 20.696], [7.473, 6.638, 22.69], [2.214, 6.638, 22.696], [3.778, 10.211, 19.078], [7.788, 8.387, 20.872], [10.316, 1.391, 20.678], [7.893, 3.433, 15.027], [9.588, 3.148, 18.911], [10.317, 8.392, 20.68], [6.193, 7.046, 17.931], [0.298, 3.553, 15.042], [6.326, 8.385, 22.274], [5.183, 4.979, 18.473], [7.472, 3.139, 22.692], [1.068, 8.389, 22.267], [3.856, 6.59, 19.057], [3.657, 10.141, 21.179], [5.028, 10.141, 22.651], [8.87, 8.419, 17.081], [2.213, 10.138, 22.7], [2.595, 10.327, 16.924], [1.056, 9.901, 18.232], [5.103, 1.275, 18.487], [6.266, 9.896, 18.419], [10.275, 6.639, 22.634], [5.028, 6.639, 22.656], [4.378, 3.133, 18.976], [4.906, 8.421, 18.581], [0.116, 6.36, 13.894], [9.29, 4.787, 14.441], [1.704, 4.587, 17.685], [7.934, 6.454, 17.08], [8.905, 3.138, 21.16], [0.089, 1.272, 18.489], [2.541, 1.39, 20.885], [10.316, 4.886, 20.682], [1.651, 1.804, 17.341], [2.543, 8.391, 20.886], [5.067, 4.892, 20.697], [1.726, 10.224, 15.23], [10.272, 10.144, 22.633], [7.788, 1.387, 20.881], [9.079, 6.616, 19.019], [7.825, 10.364, 17.208], [7.216, 2.858, 12.105], [9.454, 8.78, 14.392], [9.148, 10.179, 19.071], [5.849, 1.711, 14.551], [3.031, 2.418, 14.609], [7.03, 4.66, 17.789], [8.283, 3.133, 17.015], [2.086, 0.868, 13.618], [1.384, 7.56, 15.831]]}, "structure_after_r2SCAN": {"cell_angstrom": [10.5, 10.5, 28.0], "elements": "O O O O O Si Si O O O O O O O Si O O Si O O O Si Si Si Si O O Si O O O Si O Si O O O O O O O Si O O O Si O Si O O Si Si O O Si O Si O O Si Si O O O Si O Si O O Si O Si Hf Hf Hf Hf Hf O O O O Hf O O Hf O Hf Hf Hf O O O O Hf O Hf O O O O O O O O O O O O O O O Hf Hf O Hf O Hf O O O Hf O Hf O O O O Hf O Hf O Hf Hf Hf O O O O O O O O O Hf O Ba O Ba O O In In O", "tags": "111011110011111000011110100010110000011011011000010000010010110001100001212121212122212122111222111222212211211212212212111122111111212212212211111111111", "positions_angstrom": [[2.622, 7.569, 13.28], [2.41, 7.738, 10.586], [2.459, 4.439, 9.878], [6.349, 4.383, 5.778], [7.055, 9.004, 9.305], [3.082, 6.945, 11.861], [2.948, 3.959, 11.343], [4.69, 7.06, 11.578], [3.03, 7.819, 6.13], [0.044, 4.913, 8.508], [10.316, 0.317, 9.956], [9.321, 4.467, 12.407], [8.517, 10.0, 11.629], [6.579, 5.236, 11.528], [1.737, 6.75, 14.428], [4.617, 9.996, 6.299], [5.6, 1.878, 5.784], [1.66, 4.864, 8.565], [2.139, 3.711, 7.532], [4.532, 3.666, 11.714], [7.311, 7.72, 11.532], [6.101, 3.725, 11.322], [2.473, 8.942, 9.472], [7.954, 4.515, 6.042], [6.153, 6.686, 11.014], [3.749, 8.804, 8.479], [10.024, 2.492, 7.464], [2.183, 3.877, 5.912], [6.295, 3.073, 9.873], [4.959, 3.397, 7.858], [0.55, 10.377, 12.577], [8.832, 3.21, 11.573], [3.728, 3.622, 5.482], [8.817, 10.15, 6.178], [9.662, 0.844, 5.447], [1.021, 2.878, 5.316], [1.15, 9.013, 8.477], [3.841, 0.614, 12.33], [6.244, 6.586, 9.388], [2.187, 6.271, 7.97], [2.576, 5.504, 15.081], [3.175, 1.132, 10.978], [5.723, 0.973, 8.257], [9.468, 8.383, 9.878], [2.496, 10.373, 10.227], [6.803, 7.678, 8.329], [1.872, 5.429, 5.503], [10.202, 9.527, 8.961], [5.679, 7.827, 7.16], [2.23, 2.464, 11.542], [5.149, 3.364, 6.23], [10.038, 2.383, 5.836], [9.385, 9.998, 7.68], [8.171, 4.303, 7.658], [5.798, 0.552, 6.675], [3.959, 1.898, 9.812], [9.48, 3.697, 8.406], [8.848, 3.365, 5.296], [9.609, 1.881, 12.013], [4.233, 8.568, 6.965], [8.062, 8.814, 10.595], [9.056, 3.317, 9.938], [7.244, 10.468, 6.295], [8.555, 5.945, 5.526], [9.135, 7.288, 6.245], [2.657, 5.366, 12.103], [5.236, 2.308, 8.967], [8.223, 7.359, 7.604], [0.26, 7.228, 6.423], [1.817, 6.752, 6.458], [8.934, 8.699, 5.444], [9.944, 0.396, 11.538], [1.4, 1.538, 22.194], [2.892, 6.593, 17.033], [3.995, 3.288, 21.109], [10.554, 8.535, 18.495], [9.243, 6.788, 21.086], [7.07, 1.849, 17.45], [2.879, 5.037, 20.814], [8.276, 6.489, 15.084], [8.124, 5.039, 20.801], [2.15, 3.553, 15.797], [5.366, 3.292, 22.582], [7.808, 10.282, 22.619], [6.66, 1.537, 22.205], [1.39, 7.024, 18.437], [3.996, 6.79, 21.106], [0.308, 5.202, 18.504], [9.241, 10.288, 21.085], [2.552, 3.286, 22.63], [4.45, 5.3, 16.786], [9.751, 5.188, 16.808], [3.806, 8.547, 17.02], [6.66, 5.038, 22.202], [10.61, 3.288, 22.561], [1.405, 5.036, 22.196], [4.511, 1.078, 16.666], [9.617, 1.366, 16.891], [7.597, 10.309, 15.318], [5.405, 1.544, 20.624], [5.406, 8.538, 20.622], [7.809, 6.788, 22.617], [2.551, 6.788, 22.623], [4.063, 10.358, 19.0], [8.125, 8.538, 20.798], [10.652, 1.542, 20.604], [8.053, 3.533, 14.987], [9.869, 3.287, 18.85], [10.653, 8.542, 20.606], [6.467, 7.194, 17.868], [0.44, 3.605, 14.961], [6.662, 8.536, 22.201], [5.458, 5.137, 18.4], [7.808, 3.289, 22.619], [1.404, 8.539, 22.194], [4.135, 6.74, 18.987], [3.994, 10.291, 21.105], [5.364, 10.291, 22.577], [9.15, 8.55, 17.001], [2.55, 10.289, 22.626], [2.861, 10.458, 16.864], [1.345, 10.043, 18.185], [5.377, 1.423, 18.412], [6.532, 10.036, 18.333], [10.611, 6.789, 22.56], [5.364, 6.79, 22.582], [4.663, 3.286, 18.9], [5.169, 8.564, 18.501], [0.287, 6.405, 13.853], [9.438, 4.859, 14.381], [1.958, 4.71, 17.581], [8.193, 6.594, 17.032], [9.242, 3.289, 21.086], [0.345, 1.399, 18.419], [2.877, 1.54, 20.811], [10.653, 5.036, 20.608], [1.889, 1.936, 17.26], [2.88, 8.542, 20.813], [5.403, 5.043, 20.623], [1.944, 10.288, 15.204], [10.608, 10.294, 22.559], [8.124, 1.538, 20.808], [9.371, 6.763, 18.942], [8.096, 10.483, 17.138], [7.252, 2.884, 12.103], [9.525, 8.774, 14.283], [9.438, 10.309, 18.992], [6.028, 1.786, 14.536], [3.159, 2.495, 14.504], [7.306, 4.8, 17.75], [8.537, 3.266, 16.965], [2.145, 0.94, 13.579], [1.572, 7.623, 15.79]]}, "run_times": ["melt and quench of 2 cells with the learned potential PET-MAD, 64 runs (153 atoms): 2,117 to 4,718 s each on 4 vCPUs (AMD EPYC, Intel Xeon).", "r²SCAN relaxation, 128 runs (153 atoms): 93 to 873 s each on 16 vCPUs (AMD EPYC, Intel Xeon).", "HSE06 single point, 4 runs (153 atoms): 339 to 853 s each on 16 vCPUs (AMD EPYC, Intel Xeon)."]}